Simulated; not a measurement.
{"material": "amorphous Sb₃₇Ge₂₇Te₃₆", "nominal_atomic_percent": {"Ge": 27.0, "Sb": 37.0, "Te": 36.0}, "how_its_cells_were_made": "A learned potential (a NEP) cooled 6 melts of about 100 atoms (starting temperature 1200 K) at 0.7 K/ps, under 0.3 GPa, and another, PET-MAD, annealed them. VASP, in r²SCAN+rVV10 without spin, then relaxed each glass's atoms and volume at 0 K. The melts were cooled under a load, which was chosen to bring six trial glasses near their measured densities. So fast a quench leaves more disorder than a real glass has, and the composition may really crystallise or unmix.", "cell": "Number 6 of 6. One cell's values scatter about the glass's.", "atoms_in_the_cell": {"Ge": 28, "Sb": 38, "Te": 37}, "structure": {"method": "A learned potential's quench, last relaxed in r²SCAN+rVV10 by our DFT code.", "cubic_cell_side_angstrom": 14.827, "positions_angstrom": {"Ge": [[5.23, 8.3, 8.99], [14.4, 13.84, 13.85], [13.67, 4.82, 6.7], [4.78, 7.2, 1.4], [8.8, 4.51, 9.8], [9.65, 9.46, 2.92], [5.82, 14.71, 3.49], [10.69, 4.36, 11.38], [9.64, 5.87, 4.93], [4.23, 8.22, 3.59], [4.24, 3.5, 2.75], [5.2, 5.27, 11.04], [9.32, 13.86, 13.6], [2.24, 4.96, 2.64], [11.62, 5.47, 7.97], [10.0, 13.62, 2.65], [6.12, 13.64, 11.21], [0.1, 3.8, 3.03], [9.06, 0.92, 11.98], [3.82, 6.18, 9.16], [2.81, 14.11, 14.46], [11.48, 11.16, 7.02], [1.13, 5.05, 12.19], [13.61, 5.43, 4.36], [0.14, 9.69, 5.96], [4.81, 3.25, 5.25], [10.53, 11.83, 12.74], [6.92, 3.55, 10.98]], "Sb": [[7.97, 14.81, 9.66], [0.13, 12.25, 7.8], [7.42, 2.52, 13.37], [13.52, 3.26, 0.75], [4.64, 9.14, 11.6], [3.59, 9.59, 7.19], [13.75, 0.26, 2.61], [5.27, 0.44, 13.16], [3.2, 1.54, 11.45], [12.32, 6.27, 10.49], [11.81, 0.3, 9.5], [10.03, 7.44, 7.01], [11.48, 6.27, 3.01], [0.7, 1.61, 4.5], [10.85, 3.73, 1.77], [2.41, 6.53, 0.41], [2.76, 6.39, 4.9], [5.15, 12.08, 7.05], [8.78, 3.4, 5.52], [12.28, 13.64, 6.36], [1.33, 5.37, 7.79], [10.5, 12.63, 10.17], [12.82, 11.34, 14.09], [2.42, 10.07, 13.72], [11.56, 7.63, 14.38], [11.57, 1.84, 11.91], [8.01, 6.98, 9.07], [10.15, 3.14, 8.02], [10.28, 8.42, 10.21], [1.77, 10.29, 9.3], [13.34, 2.17, 6.34], [7.31, 6.48, 3.82], [8.95, 11.39, 6.09], [2.68, 10.33, 3.08], [7.07, 13.29, 0.19], [4.16, 11.34, 0.83], [0.97, 8.91, 1.18], [2.78, 0.14, 8.33]], "Te": [[0.35, 7.61, 4.13], [2.24, 13.4, 6.1], [0.74, 13.19, 1.4], [11.36, 2.07, 4.24], [3.63, 3.99, 12.78], [5.96, 4.71, 1.17], [9.46, 14.18, 6.16], [7.47, 10.99, 8.42], [6.34, 8.86, 5.02], [2.23, 7.28, 11.08], [13.92, 5.83, 14.54], [14.74, 8.36, 8.29], [12.63, 10.83, 9.39], [12.9, 12.65, 3.81], [5.79, 1.95, 9.32], [6.74, 11.39, 12.34], [12.13, 9.71, 1.6], [4.09, 12.74, 9.77], [9.12, 11.44, 1.1], [3.71, 0.98, 2.24], [1.22, 1.42, 13.69], [6.2, 9.32, 0.66], [9.45, 9.33, 12.8], [12.36, 9.38, 5.36], [0.1, 14.57, 9.51], [5.96, 12.18, 3.85], [6.35, 5.0, 6.46], [0.32, 3.76, 9.93], [6.27, 7.07, 12.62], [11.17, 14.8, 0.44], [8.72, 7.45, 1.37], [7.88, 0.65, 2.03], [13.56, 9.01, 12.69], [5.92, 0.94, 5.85], [9.7, 4.9, 13.74], [1.54, 12.49, 12.47], [2.76, 2.98, 6.87]]}}, "density": {"method": "The volume that VASP's r²SCAN+rVV10 gave after the learned potential's quench.", "known_error": "It was about 4% under the measured density in 32 chalcogenide glasses and films.", "g_per_cm3": 5.8}, "thermal_conductivity": {"method": "Calculated by the harmonic theory of Allen and Feldman, in r²SCAN+rVV10 without spin, by our plane-wave PAW DFT code. That relaxed the cell's atoms again at its volume, to 0.003 eV/Å, and found its force constants by perturbation theory, at 300 eV and Γ. They were interpolated to 4×4×4 wavevectors. The long-ranged forces of the Born charges are left out in this cell, where the filled and empty levels at that k-point, which may be a defect's, lie within 0.5 eV, and the levels there are smeared by 0.05 eV. A mode's diffusivity sums its couplings to the others by the heat flux, and we gave that sum's delta function a Gaussian's standard deviation of 0.3 meV, which is four spacings of the lower half of the modes. The modes have Bose–Einstein statistics, and the structure is frozen at every temperature. Anharmonicity, the long free paths of sound waves, any electrons' heat and a film's interfaces are left out.", "known_error": "It usually reads low, and it failed its check on changes. For about 35 chalcogenide glasses and films at room temperature, it gave a median of about 0.75 of the measured value, and 0.6 to 1.15 for eight in ten. Most bulk selenides read about 0.7, as did Ge₂Sb₂Te₅, the best-measured film, while one laboratory's films and two Te-rich glasses mostly read high. It followed the changes among bulk Ge–Ga–Se glasses, but among like tellurides it did worse than assuming none. Other temperatures are unchecked, and many such glasses soften or crystallise below 600 K.", "at_300_k_w_per_m_k": 0.159, "along_x_y_and_z_at_300_k_w_per_m_k": [0.173, 0.169, 0.134], "by_temperature_w_per_m_k": {"100 K": 0.149, "150 K": 0.155, "200 K": 0.157, "250 K": 0.158, "300 K": 0.159, "400 K": 0.159, "500 K": 0.159, "600 K": 0.16}}, "run_times": ["r²SCAN+rVV10 relaxation, perturbation theory and Allen–Feldman sums in our DFT code (103 atoms): 2,799 s on 16 vCPUs (AMD EPYC)."]}